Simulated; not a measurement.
{"formula": "Pd8ZnSi2", "space_group": "C2/m", "property": "electric field gradients and quadrupole couplings", "method": {"name": "r²SCAN", "program": "our DFT code", "known_error": "In our tests on 74 crystals, 83 quadrupole couplings of various elements lay typically 10% from the measured ones, and within 25% four times in five, though small ones can be far off."}, "notes": ["The gradients are for atoms at rest. Vzz is the tensor's principal value of largest size. A coupling is the size of eQVzz/h, for the isotope's tabulated quadrupole moment Q (Stone, IAEA, INDC(NDS)-0833, 2021). A site's number counts its element's sites in the structure's order."], "caution": "Some of these results are doubtful; see the notes after them.", "structure": {"cell": {"a": 14.501, "b": 3.932, "c": 5.963, "beta": 109.39}, "sites": [["Pd", "4i", 0.0951, 0, 0.4732], ["Pd", "4i", 0.1752, 0, 0.9631], ["Pd", "4i", 0.3017, 0, 0.6886], ["Pd", "4i", 0.4687, 0, 0.2357], ["Zn", "2a", 0, 0, 0], ["Si", "4i", 0.3176, 0, 0.3061]], "relaxed_in": "r²SCAN", "starting_structure": "a calculated one from the Alexandria database"}, "values": {"sites": {"Pd1": {"Vzz_1e21_V_per_m2": -3.39, "asymmetry": 0.49, "isotope": "105Pd", "quadrupole_coupling_size_MHz": 54.0, "highest_NQR_line_MHz": 15.5}, "Pd2": {"Vzz_1e21_V_per_m2": 1.37, "asymmetry": 0.09, "isotope": "105Pd", "quadrupole_coupling_size_MHz": 21.9, "highest_NQR_line_MHz": 6.57}, "Pd3": {"Vzz_1e21_V_per_m2": -1.96, "asymmetry": 0.61, "isotope": "105Pd", "quadrupole_coupling_size_MHz": 31.3, "highest_NQR_line_MHz": 8.82}, "Pd4": {"Vzz_1e21_V_per_m2": 5.47, "asymmetry": 0.4, "isotope": "105Pd", "quadrupole_coupling_size_MHz": 87.2, "highest_NQR_line_MHz": 25.4}, "Zn": {"Vzz_1e21_V_per_m2": 2.55, "asymmetry": 0.57, "Vzz_axis": "at 85° to its shortest bond (to Pd)", "isotope": "67Zn", "quadrupole_coupling_size_MHz": 7.51, "highest_NQR_line_MHz": 2.13}, "Si": {"Vzz_1e21_V_per_m2": -0.75, "asymmetry": 0.57}}}, "ground_state": {"method": "r²SCAN", "program": "our DFT code", "energy_above_hull_meV_per_atom": 46, "magnetic_order": "none"}, "notes_on_the_results": {"notes": ["The gradient at Pd1, Pd2, Pd3 and Pd4 is what is left of large parts that cancel. In our repeats of gradients over 0.3 × 10²¹ V/m² that passed our other checks, our DFT code's and VASP's sizes differed by over a quarter at 3 of 36 sites of Pd and 12 of 55 of Pt.", "At Pd1, Pd2, Pd3, Pd4 and Si, a coarser mesh of k-points may change the gradient by up to a quarter, or by 0.04 × 10²¹ V/m² where it is small."]}, "run_times": {"this_property": ["Our DFT code, r²SCAN single point with electric field gradients, 2 runs (11 atoms): 18 s (588 k-points) and 37 s (1,296 k-points) on 16 vCPUs (AMD EPYC)."]}}